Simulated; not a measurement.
{"step": "SiCl2F2* → SiCl2F* + F*", "face": "NiSi(111)", "about": "Part of a network of reactions for the thermal atomic layer deposition of NiSi on itself. The slab was cut from the crystal at rev-vdW-DF2's lattice (a = 5.156, b = 3.364, c = 5.600 Å), and is 8.2 Å thick, with its lowest 57% of atoms held and Ni and Si outermost. In rev-vdW-DF2 it had the lowest surface energy, by only 1 to 3%, of 39 endings of 9 low-index faces that aren't polar, each in its smallest cell, at chemical potentials midway between those of the film's equilibria with its two neighbouring solids. In rev-vdW-DF2's tests of this slab with Cl, CO and an adatom, a finer k-mesh than the energies' moved an energy of adsorption by up to 0.01 eV (0.8%), a wider cell (where the site was the same) by 0.009 eV (0.7%), and more held layers by 0.03 eV (2.3%), where the percentages are of those energies' mean size.", "method": "Plane-wave PAW DFT in our DFT code. rev-vdW-DF2 made the structures and vibrations, from starts that learned potentials proposed, and r²SCAN+rVV10, optB88-vdW and RPBE are single points on those structures. optB88-vdW is close kin to rev-vdW-DF2, so their agreement shows little, and RPBE has no dispersion, so it binds large fragments too weakly. A star marks what is adsorbed. Each fragment is alone in its cell on a clean face, where a film that grows is crowded and rough. Energies are electronic, with no zero-point energy unless they say so. The slab is Ni42Si48, with its lowest 51 atoms held, in a cell of 1.16 nm² by 27.5 Å, with a dipole correction. Its k-mesh is 2×2 shifted for structures and 3×3 shifted for energies, which are extrapolated from a Gaussian smearing of 0.2 eV. Each energy had a search for lower electronic states. rev-vdW-DF2's also tested for a magnet, and the other methods have spin only where it found one. Wavenumbers are with the slab held still, so by the reduced mass the stretch of a bond to one of its atoms is too low, by up to about half where that atom is much the lighter. Reactants and products are each at their lowest found, and apart, from runs that aren't among those timed here. For a metal complex that any cycle doses, a whole silane, H2, O2, O3 and N2O, that is only among the forms in which it lands from the gas. Free molecules and solids were relaxed in rev-vdW-DF2 too, in cells and meshes of their own, and each method has one cutoff for them and the slab. Atoms count as bonded within 1.22 times the sum of their covalent radii plus 0.1 Å, and hollows of different stacking aren't told apart.", "search": "The learned potential PET-MAD began 18 scans and 40 guesses with the bonds half made, and refined the lowest, which it also tried at 24 other places. Another learned potential climbed from 32 copies of the lowest tops. DFT tried 3 of the lowest paths, and a lower one may exist. Moves between sites and conformers are taken to be faster than the step. One calculator jumped between all these structures, which is the likely cause of any warning on its trajectory's energy.", "known_errors": ["Against 15 barriers of small molecules on Ru, Rh, Ir and NiAl, derived from measurements (three are those of functionals that match molecular beams, one of them RPBE), the mean absolute error was 0.41 eV (46% of the mean size) in rev-vdW-DF2, 0.50 (55%) in r²SCAN+rVV10, 0.35 (39%) in optB88-vdW and 0.16 (18%) in RPBE. On average rev-vdW-DF2 put the 7 from the gas 0.56 eV (77%) too low, the 5 splittings on the surface 0.29 eV (31%) too low and the 3 recombinations 0.28 eV (22%) too high. In rev-vdW-DF2, 29 differences between them of over 0.2 eV (0.87 on average) were 58% off, and 86% had the right sign. So rev-vdW-DF2 missed our pass mark (0.2 eV and 25%, with differences under 50% off and 85% right in sign). RPBE met it. Trends between faces are barely tested. No measured case had a halogen, a precursor or a large ligand, or was on Mo or a silicide.", "A random 162 steps were searched again on PET-MAD alone, about three times as hard and from another seed. In rev-vdW-DF2 its top was over 0.1 eV lower (about 14% of a typical barrier) in 24, and that much higher in 11. Only 10 of the lower ones were converged saddles that lead to the products, and those were at most 0.5 eV lower.", "As a test of the program alone, VASP made r²SCAN+rVV10 single points on the same structures for 1099 steps of smaller fragments without spin. Its barriers differed from our DFT code's by a mean 0.004 eV (0.6% of their mean size), and by at most 0.03."], "outcome": "The top is a saddle that was converged on DFT's forces, with a negative curvature along its mode. DFT relaxations from its two sides gave the structures before and after it. Those could stop at 0.05 eV/Å, so either may be a shelf and no true minimum. The saddle's mode hardly changes the reacting Si–F distance, so it's mainly another motion, such as a turn, a slide or an approach to the slab.", "top_above_the_reactants_eV": {"rev-vdW-DF2": 0.72, "r²SCAN+rVV10": 0.82, "optB88-vdW": 0.72, "RPBE": 0.89, "range": "0.17 eV, 22% of their mean size (0.10 eV without RPBE)"}, "top_above_the_free_molecule_eV": {"rev-vdW-DF2": 0.39, "r²SCAN+rVV10": 0.45, "optB88-vdW": 0.29, "RPBE": 1.07, "range": "0.78 eV, 142% of their mean size (0.16 eV without RPBE)", "signs": "agree"}, "reaction_energy_eV": {"rev-vdW-DF2": -1.18, "r²SCAN+rVV10": -1.32, "optB88-vdW": -1.18, "RPBE": -1.03, "range": "0.29 eV, 25% of their mean size (0.14 eV without RPBE)", "signs": "agree"}, "rates": {"about": "By transition-state theory, at kT/h over the highest in free energy of the top and the two sides, with no tunnelling, diffusion or count of equivalent paths. Where two fragments meet, a constant is per site, and is to be multiplied by both coverages. The adsorbate's atoms vibrate harmonically on a rigid slab, with imaginary modes and those under 50 cm⁻¹ raised to that, which understates the entropy of what is loosely bound.", "°C": [200, 300, 400], "forward": {"rev-vdW-DF2_zero_point_change_to_the_top_eV": -0.03, "rev-vdW-DF2_prefactor_over_the_top_at_300_°C_per_s": "6.4e+11", "log10_rate_constant_per_s": {"rev-vdW-DF2": [4.4, 5.7, 6.7], "r²SCAN+rVV10": [3.4, 4.9, 5.9], "optB88-vdW": [4.5, 5.8, 6.7], "RPBE": [2.7, 4.3, 5.4], "range": [1.8, 1.5, 1.3], "range_without_RPBE": [1.1, 0.9, 0.8]}}, "backward": {"rev-vdW-DF2_zero_point_change_to_the_top_eV": -0.01, "rev-vdW-DF2_prefactor_over_the_top_at_300_°C_per_s": "2.4e+12", "log10_rate_constant_per_s": {"rev-vdW-DF2": [-7.9, -4.3, -1.8], "r²SCAN+rVV10": [-10.4, -6.4, -3.6], "optB88-vdW": [-7.8, -4.3, -1.8], "RPBE": [-8.0, -4.4, -1.9], "range": [2.6, 2.1, 1.8], "range_without_RPBE": [2.6, 2.1, 1.8]}}, "from_the_gas": {"about": "Of an ideal gas that is trapped at every collision, and then either leaves or takes this step, on 15 sites a nm².", "collisions_per_site_and_s_at_10_Pa": [6900.0, 6300.0, 5800.0], "log10_chance_per_collision": {"rev-vdW-DF2": [-8.6, -7.7, -7.1], "r²SCAN+rVV10": [-9.3, -8.3, -7.6], "optB88-vdW": [-7.5, -6.8, -6.3], "RPBE": [-15.9, -13.8, -12.2], "range": [8.4, 7.0, 5.9], "range_without_RPBE": [1.8, 1.5, 1.3]}}}, "in_rev-vdW-DF2": {"apart": {"SiCl2F2*": "no bond to the slab", "F*": "F to 1 Si", "SiCl2F*": "Si to 1 Si"}, "along_the_path": {"before": {"eV_against_the_top_on_the_structures_mesh": -0.68, "parting_Si2–F3_Å": 1.58, "bonded": "no bond to the slab"}, "top": {"eV_against_the_top_on_the_structures_mesh": 0.0, "parting_Si2–F3_Å": 1.67, "bonded": "Si to 1 Si"}, "after": {"eV_against_the_top_on_the_structures_mesh": -1.2, "parting_Si2–F3_Å": 3.07, "bonded": "Si to 1 Si; F to 1 Si"}}, "at_the_top": {"bonds_to_the_slab_Å": {"Si2–Si(s)": [2.59]}, "own_bonds_Å": {"F1–Si2": 1.65, "Si2–F3": 1.67, "Si2–Cl4": 2.09, "Si2–Cl5": 2.08}, "bader_charge_e": -0.38, "bader_charges_e": {"F1": -0.86, "Si2": 2.8, "F3": -0.87, "Cl4": -0.73, "Cl5": -0.72}, "work_function_eV": {"clean": 4.92, "with_it": 5.96}, "largest_move_of_a_slab_atom_Å": 0.11, "wavenumbers_cm-1": "63i 21 25 29 68 133 150 220 237 291 303 420 530 577 797", "structure_Å": "F1 0.00 0.00 2.65; Si2 -1.64 -0.05 2.62; F3 -3.09 -0.71 2.10; Cl4 -2.16 1.97 2.74; Cl5 -1.81 -0.93 4.49; Si(s) -1.13 -0.21 0.09"}}, "notes": ["SiCl2F2* is taken as it lands from the gas, with no full bond from its Si to the slab. A form with one may be much lower, and may be the one in which it lands on another face.", "In RPBE the reactant lies above the free molecule at this structure, so that method's rates here mean little."], "run_times": ["a search for a fragment's poses with the learned potential PET-MAD (95 atoms): 839 s on 16 vCPUs (AMD EPYC).", "a search for a step's saddles with the learned potential PET-MAD (95 atoms): 2,669 s on 16 vCPUs (AMD EPYC).", "rev-vdW-DF2 search for a saddle and its ends in our DFT code, with the learned potential PET-MAD choosing the steps, 2 runs (95 atoms): 968 to 1,180 s each on 16 vCPUs (AMD EPYC).", "rev-vdW-DF2 relaxation of a slab in our DFT code (90 atoms): 40 s on 16 vCPUs (AMD EPYC).", "rev-vdW-DF2 single point on a slab in our DFT code, with a search for lower electronic states, 3 runs (90 to 95 atoms): 25 to 307 s each on 16 vCPUs (AMD EPYC).", "r²SCAN+rVV10 single point on a slab in our DFT code, with a search for lower electronic states, 2 runs (90 to 95 atoms): 171 to 227 s each on 16 vCPUs (AMD EPYC).", "optB88-vdW single point on a slab in our DFT code, with a search for lower electronic states, 2 runs (90 to 95 atoms): 38 to 71 s each on 16 vCPUs (AMD EPYC).", "RPBE single point on a slab in our DFT code, with a search for lower electronic states, 2 runs (90 to 95 atoms): 40 to 63 s each on 16 vCPUs (AMD EPYC).", "searches for saddles and their ends with a learned potential, and not DFT (95 atoms): 27 s on one shared H100.", "rev-vdW-DF2 force constants of an adsorbate by finite differences in our DFT code (95 atoms): 626 s on 16 vCPUs (AMD EPYC)."]}